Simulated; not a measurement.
{"material": "amorphous In₁₆Te₈₄", "family": "selector and phase-change alloys", "design": {"base": "Te", "second": "In", "second_percent": 16, "third": null, "third_percent": 0, "fourth": null, "fourth_percent": 0}, "nominal_atomic_percent": {"In": 16.0, "Te": 84.0}, "method": "One cell of this glass. A learned potential (a NEP) made a melt of about 100 atoms at 1400 K. The DFT code then cooled it on r²SCAN+rVV10's own forces, from 1200 to 300 K at 14 K/ps under 0.3 GPa, at Γ, with large-core PAW datasets, a cutoff of 300 eV, a smearing of 0.15 eV, steps of 12 fs and a loose convergence of the electrons. It then relaxed the atoms and the volume at 0 K, with its usual datasets. One cell's values scatter about the glass's. The load was chosen to bring six trial glasses near their measured densities when a learned potential cooled them. So fast a quench leaves more disorder than a real glass has, and the composition may really crystallise or unmix. The DFT code calculated the cells in r²SCAN+rVV10 at Γ, without spin. A cell counts as relaxed if no force is over 0.15 eV/Å. A learned potential proposes how the ions follow a strain or a field, and directions in which it slides are pinned. That can leave one cell's modulus a fifth too high. The moduli are Voigt's averages, an upper bound. Neighbours are counted within 0.4 Å of the sum of their covalent radii but not across four-membered rings, and their means are over the atoms. The mean bond length averages each kind of bond's median. The formation energy is from the elements' crystals, in the same build and at the same cutoff but on their own k-meshes, with no correction. The electrons' responses are plain r²SCAN's. ε∞ and the Born charges are by perturbation theory, on a shifted 2×2×2 mesh. The spectrum is the DFT code's, of independent electrons on a 2×2×2 mesh, with the empty bands raised by HSE06's shift. Tauc's line is fitted where α is 100,000 to 400,000 per cm. The index is at 1550 nm, from that spectrum alone. The index leaves out the defects' absorption, below the Tauc gap or under 0.25 eV in r²SCAN. From that cut up to the foot of the range of Tauc's fit, or to 0.2 eV above the cut if that is higher, ε₂ is capped by a curve of Tauc's form, (1 − cut/E)², which is scaled to meet the spectrum there, so that ε₂ falls to zero with no step. That shape is a choice. The cut, and the share of ε₂ that the cap keeps, are the whole glass's. A nearly gapless cell's index can be a fifth from the others'. In plain r²SCAN this cell's gap is 0.82 eV at Γ, but 0.61 eV on the spectrum's mesh, so a gap at Γ overstates its band gap.", "check_against_measurements": "None of these values has been checked against measurements.", "atoms_in_the_cell": {"In": 16, "Te": 84}, "density_g_per_cm3": 5.701, "youngs_modulus_gpa": null, "mean_coordination": 2.94, "mean_bond_length_angstrom": 2.885, "formation_energy_ev_per_atom": -0.061, "static_dielectric_constant": 33.136, "refractive_index": 4.297, "tauc_gap_ev": 0.77, "bulk_modulus_gpa": null, "shear_modulus_gpa": null, "electronic_dielectric_constant": 15.845, "hse06_gap_between_levels_at_gamma_ev": 1.118, "failures": [], "structure_relaxed_by_dft": {"cubic_cell_side_angstrom": 15.406, "positions_angstrom": {"In": [[8.343, 5.993, 12.529], [1.639, 1.052, 10.673], [4.939, 10.923, 8.677], [1.14, 3.847, 0.745], [2.538, 0.085, 6.232], [10.751, 1.732, 10.74], [0.347, 3.565, 7.312], [11.572, 9.502, 11.103], [6.305, 14.233, 7.037], [7.741, 3.6, 8.115], [1.855, 15.013, 15.319], [5.212, 5.66, 5.642], [13.668, 12.873, 1.1], [11.251, 5.306, 8.343], [15.277, 5.856, 12.67], [11.15, 12.049, 4.707]], "Te": [[10.957, 2.993, 0.916], [4.186, 5.738, 14.119], [10.889, 7.291, 0.737], [3.965, 2.217, 5.022], [6.209, 5.478, 9.731], [3.134, 6.0, 1.4], [7.126, 9.403, 14.176], [6.812, 4.768, 3.532], [14.394, 3.714, 11.056], [13.762, 6.63, 5.055], [4.016, 14.844, 8.542], [15.085, 14.952, 9.309], [1.695, 3.759, 9.736], [14.059, 5.872, 7.776], [12.736, 0.1, 3.807], [4.223, 9.306, 4.332], [13.341, 8.539, 2.082], [12.098, 11.787, 9.479], [15.387, 9.814, 4.725], [9.059, 5.626, 6.475], [9.087, 12.622, 2.727], [9.648, 15.296, 2.043], [14.933, 13.222, 12.207], [7.873, 1.724, 10.466], [4.241, 1.318, 14.166], [8.293, 12.906, 10.596], [5.74, 11.92, 11.126], [4.33, 0.61, 11.423], [5.799, 8.994, 2.124], [2.104, 3.179, 13.547], [15.239, 0.77, 6.8], [4.826, 3.527, 7.553], [8.938, 1.675, 6.349], [11.361, 10.248, 13.755], [8.557, 9.128, 3.802], [6.748, 11.477, 6.586], [2.52, 6.874, 12.245], [11.614, 14.469, 6.088], [10.498, 14.74, 14.131], [2.409, 12.037, 7.743], [0.399, 8.088, 0.769], [0.526, 9.255, 10.171], [0.432, 12.143, 14.844], [10.899, 5.642, 11.353], [11.525, 2.449, 8.098], [13.16, 9.943, 7.67], [6.579, 3.824, 12.129], [12.934, 15.282, 15.297], [8.672, 15.004, 8.46], [0.302, 0.914, 13.188], [6.956, 0.227, 1.483], [3.741, 13.697, 1.615], [5.131, 12.371, 15.051], [1.99, 9.318, 6.851], [2.451, 10.149, 12.017], [2.818, 6.778, 4.674], [7.097, 8.338, 11.639], [14.09, 12.026, 5.712], [1.727, 10.545, 1.781], [11.647, 11.056, 1.974], [11.869, 3.252, 12.81], [14.122, 8.511, 12.159], [10.998, 3.268, 3.717], [4.165, 8.253, 8.733], [3.717, 9.62, 0.067], [11.433, 14.506, 11.505], [8.171, 6.299, 15.33], [4.944, 3.806, 1.768], [15.004, 13.779, 3.474], [3.014, 12.951, 5.11], [10.572, 9.614, 5.971], [8.961, 11.51, 14.13], [6.614, 7.415, 7.362], [8.365, 3.505, 0.345], [9.244, 11.369, 8.223], [13.641, 4.084, 3.995], [0.917, 1.387, 1.992], [2.19, 12.892, 11.534], [6.671, 14.785, 14.275], [14.367, 5.419, 15.305], [1.541, 3.917, 4.813], [6.647, 0.599, 4.899], [10.167, 7.863, 9.386], [10.018, 6.82, 3.286]]}}, "notes_on_the_results": {"why_null": "Values of youngs_modulus_gpa, bulk_modulus_gpa and shear_modulus_gpa that aren't known to be sound are left out."}, "run_times": ["melt and quench on a learned NEP in LAMMPS, and an anneal on PET-MAD-S 1.6, of which only 4 hot melts are used here, 6 runs (100 atoms): 605 to 1,158 s each on 4 vCPUs (AMD EPYC, Intel Xeon).", "r²SCAN+rVV10 dynamics in the DFT code, for one of a quench's four stages, 16 runs (100 atoms): 154 to 228 s each on one H100.", "r²SCAN+rVV10 relaxation, 4 runs (100 atoms): 133 to 587 s each on 8 vCPUs (AMD EPYC, Intel Xeon).", "r²SCAN optical spectrum and HSE06 levels in the DFT code, 4 runs (100 atoms): 193 to 323 s each on 16 vCPUs (AMD EPYC, Intel Xeon).", "r²SCAN+rVV10 elastic constants in the DFT code, with the ions' moves proposed by the learned potential PET-MAD-S 1.6, 4 runs (100 atoms): 214 to 312 s each on 16 vCPUs (AMD EPYC, Intel Xeon).", "r²SCAN response to a field in the DFT code, 3 runs (100 atoms): 26 to 36 s each on one H100.", "r²SCAN+rVV10 force constants in the DFT code, along moves proposed by the learned potential PET-MAD-S 1.6, 3 runs (100 atoms): 223 to 344 s each on 16 vCPUs (Intel Xeon)."]}